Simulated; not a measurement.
{"formula": "V2WSe4S2", "space_group": "P3m1", "property": "phonon spectrum", "method": {"name": "harmonic phonons by finite displacements in r²SCAN+rVV10", "program": "Our DFT code for the forces and phonopy 4.13 for the interpolation, with our own scripts for the force constants and sums", "known_error": "In our tests of r²SCAN, 11 of 136 crystals with a measured structure had an imaginary mode, and in 7 crystals whose lowest mode was at 20i to 73i cm⁻¹, VASP's lay within 9 cm⁻¹ of it."}, "notes": ["The band gap in r²SCAN+rVV10 is too small for Born charges, so the LO–TO splitting is left out near Γ, and the top of each band of modes may be too low. So may the highest frequency, and any gap between the bands may be too wide or not be real.", "The zone's boundary is listed only where a wave doubles the cell.", "The forces are those of its calculated ferrimagnetic order at 0 K.", "A negative frequency is an imaginary one.", "The values leave out spin–orbit coupling.", "The remaining notes are on the crystal's structure and ground state.", "r²SCAN+rVV10 can choose the wrong magnetic order, or give one to a crystal that really has none."], "caution": "Some of these results are doubtful; see the notes after them.", "structure": {"cell": {"a": 3.265, "c": 19.705}, "sites": [["V", "1a", 0, 0, 0], ["V", "1b", "1/3", "2/3", 0.3293], ["W", "1a", 0, 0, 0.6506], ["Se", "1a", 0, 0, 0.2481], ["Se", "1a", 0, 0, 0.4105], ["Se", "1b", "1/3", "2/3", 0.0812], ["Se", "1b", "1/3", "2/3", 0.9188], ["S", "1b", "1/3", "2/3", 0.5729], ["S", "1b", "1/3", "2/3", 0.7283]], "relaxed_in": "r²SCAN+rVV10", "starting_structure": "a calculated one from the Alexandria database"}, "values": {"has_imaginary_modes": null, "highest_frequency_cm-1": 422, "optical_frequencies_at_gamma_cm-1": [-5, -5, 20, 20, 34, 40, 130, 130, 131, 131, 229, 232, 283, 283, 283, 283, 285, 285, 340, 340, 368, 369, 417, 422], "frequencies_at_zone_boundary_cm-1": {"A": [-10, -10, 11, 11, 19, 19, 20, 22, 43, 130, 130, 131, 131, 229, 232, 283, 283, 283, 283, 285, 285, 340, 340, 368, 369, 417, 422], "L": [112, 114, 123, 124, 127, 136, 152, 153, 167, 170, 172, 186, 189, 205, 206, 283, 284, 290, 290, 307, 323, 329, 342, 342, 352, 355, 399], "M": [112, 114, 122, 124, 127, 136, 152, 153, 167, 170, 172, 186, 189, 205, 206, 283, 284, 290, 290, 307, 323, 329, 342, 342, 352, 355, 399]}, "dispersion_cm-1": {"(ζ, 0, 0)": {"ζ = 0": [-5, -5, 0, 0, 0, 20, 20, 34, 40, 130, 130, 131, 131, 229, 232, 283, 283, 283, 283, 285, 285, 340, 340, 368, 369, 417, 422], "ζ = 1/4*": [69, 71, 79, 81, 85, 85, 123, 133, 134, 141, 143, 169, 170, 206, 207, 287, 287, 296, 314, 317, 317, 330, 330, 333, 346, 387, 408], "ζ = 1/2": [112, 114, 122, 124, 127, 136, 152, 153, 167, 170, 172, 186, 189, 205, 206, 283, 284, 290, 290, 307, 323, 329, 342, 342, 352, 355, 399]}, "(ζ, ζ, 0)": {"ζ = 0": [-5, -5, 0, 0, 0, 20, 20, 34, 40, 130, 130, 131, 131, 229, 232, 283, 283, 283, 283, 285, 285, 340, 340, 368, 369, 417, 422], "ζ = 1/3*": [128, 130, 141, 156, 157, 164, 166, 167, 168, 174, 175, 180, 182, 187, 187, 269, 270, 312, 313, 318, 323, 328, 330, 331, 343, 346, 396], "ζ = 1/2": [112, 114, 122, 124, 127, 136, 152, 153, 167, 170, 172, 186, 189, 205, 206, 283, 284, 290, 290, 307, 323, 329, 342, 342, 352, 355, 399]}, "(0, 0, ζ)": {"ζ = 0": [-5, -5, 0, 0, 0, 20, 20, 34, 40, 130, 130, 131, 131, 229, 232, 283, 283, 283, 283, 285, 285, 340, 340, 368, 369, 417, 422], "ζ = 1/4*": [-9, -9, 9, 9, 11, 20, 20, 30, 42, 130, 130, 131, 131, 229, 232, 283, 283, 283, 283, 285, 285, 340, 340, 368, 369, 417, 422], "ζ = 1/2": [-10, -10, 11, 11, 19, 19, 20, 22, 43, 130, 130, 131, 131, 229, 232, 283, 283, 283, 283, 285, 285, 340, 340, 368, 369, 417, 422]}}, "density_of_states": {"bin_width_cm-1": 25, "percent_of_modes": [0, 2, 3, 5, 9, 10, 14, 8, 4, 0, 1, 12, 10, 14, 4, 2, 3], "percent_imaginary": "<0.1"}, "mean_frequency_cm-1": null, "zero_point_energy_meV_per_atom": null, "vibrational_entropy_J_per_K_mol_atoms": null, "isochoric_heat_capacity_J_per_K_mol_atoms": null}, "ground_state": {"method": "r²SCAN+rVV10", "program": "our DFT code", "energy_above_hull_meV_per_atom": 29, "magnetic_order": "ferrimagnetic", "kind_of_order_is_decided_in_this_method": false}, "notes_on_the_results": {"notes": ["The force constants are from frozen waves at 4 distinct wavevectors, on a superlattice that is at least 6 Å across. One 10.5 Å across wasn't run, since it might have passed our limits on one calculation's memory, time or number of runs. The softest waves were calculated again with more k-points. One more wave was calculated, where the interpolation was imaginary.", "With so small a gap the electrons are smeared by 0.15 eV, as a metal's are, which can put some of them across it.", "It isn't settled whether any mode is imaginary. The lowest calculated mode is 10i cm⁻¹ at A. That mode's stiffness is within the calculation's noise of zero. It has 46% of its kinetic energy on Se, 29% on W, 15% on V and 10% on S, and moves the atoms mostly perpendicular to c.", "The sums over the modes don't count as values, since they need every mode to be real, which is in doubt. With every imaginary mode taken as a real one of the same size, the sums over the zone give a mean frequency of 223 cm⁻¹, a zero-point energy of 41.5 meV per atom, and at 298 K an entropy of 27.7 and a heat capacity of 22.3 J/(K·mol of atoms). The lowest gap in the spectrum runs from 232 to 269 cm⁻¹.", "The dispersion's lines are in the reciprocal axes of the conventional cell, and run from Γ up to the wave that doubles the primitive cell. A point with * is interpolated, which is least sure for the lowest branches, and can make a real mode imaginary. On a superlattice under 10 Å across, a low mode with * can be off by half or more, as one was in our test of HfVGe. Here the interpolation may well make the lowest modes too soft. Without the LO–TO splitting, its longitudinal modes may be too low at ζ = 0, and any interpolated point is less sure.", "The remaining notes are on the crystal's structure and ground state.", "The magnetic order is undecided, since the lowest states are too close to rank with confidence. Its opposed V moments are equal, as in an antiferromagnet, and it counts as ferrimagnetic only because no symmetry relates their sites.", "Calculated moments can open a gap as narrow as this crystal's in one that is really a metal, as r²SCAN's do in TaSe₂, though a real gap may also be wider."]}, "run_times": {"this_property": ["Our DFT code, r²SCAN+rVV10 single point, 93 runs (spin-polarised): from 33 s (9 atoms, 675 k-points) to 9.8 min (27 atoms, 225 k-points) on 16 vCPUs, summing to 5.4 h.", "phonopy, phonon spectrum and thermal properties from given force constants (9 atoms): 2 s on 4 vCPUs (AMD EPYC).", "phonopy, phonon density of states from given force constants (9 atoms): 2 s on 4 vCPUs (AMD EPYC).", "phonopy, phonon dispersion from given force constants (9 atoms): 2 s on 4 vCPUs (AMD EPYC).", "Together these used 86 vCPU-hours."]}}